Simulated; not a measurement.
{"formula": "Ir2FeAl", "space_group": "P4/mmm", "property": "orbital make-up of the electronic states", "method": {"name": "r²SCAN, with Löwdin's projections of the states", "program": "our DFT code", "known_error": "In our tests on 61 crystals, our DFT code and VASP agreed within 0.05 eV on a centre and 1 point on a share nine times in ten, but another choice of orbitals often changes a share by 10 to 60% of itself, and typically moves a centre by 0.1 eV, or by 0.3 for an early metal's d and 0.7 for a metal's p."}, "notes": ["Our DFT code projects the states on free atoms' orbitals, made orthogonal by Löwdin's method, and our own script averages over energy, so counts and shares are approximate.", "A shell's centre is the mean energy of the middle 80% of its filled states, over all its element's atoms, and its marks are the means around their 10% and 90% points. Its count includes its share of the bonds, so a formally empty shell has one too.", "Energies are from the Fermi level, and states are counted down to −12 eV, or −17 for Al 3p. A shell may have gaps between its marks, so its centre is a mean and needn't be a level. Weight in a distant band can pull a mark far out, and the centre too.", "Densities of states are of both spins, and are converged to about 5%, except beside narrow peaks and in dips. Those at the Fermi level are averaged over about 0.1 eV, so beside a steep edge they take in its tail.", "The rest of the states lies in shells that aren't named, such as most elements' outer s, or in no orbital, as between the atoms. Most metals' empty p shells aren't projected on, so their neighbours' counts and shares take in part of that weight.", "These states are calculated without spin–orbit coupling, which would split Ir 5d.", "The remaining notes are on the crystal's structure and ground state.", "r²SCAN can give a metal moments that are too large, or that the real one lacks, and can choose the wrong order."], "values": {"filled_shells": {"Ir 5d": {"electrons_per_atom": 8.2, "centre_eV": -3.98, "lower_mark_eV": -6.6, "upper_mark_eV": -1.7}, "Fe 3d": {"electrons_per_atom": 6.4, "centre_eV": -4.44, "lower_mark_eV": -6.5, "upper_mark_eV": -1.9}, "Al 3p": {"electrons_per_atom": 2.3, "centre_eV": -5.43, "lower_mark_eV": -8.7, "upper_mark_eV": -2.3}}, "states_at_the_fermi_level_per_eV_per_atom": null, "mean_states_per_eV_per_atom_in_ranges_from_the_fermi_level": {"−1.5 to 0 eV": 0.28, "−0.3 to 0 eV": 0.14, "0 to 0.3 eV": 0.83, "0 to 1.5 eV": 0.98}, "shares_at_the_fermi_level_percent": {"Ir 5d": 62, "Fe 3d": 32, "Al 3p": 2, "the rest": 4}, "states_at_the_fermi_level_per_eV_per_atom_of_its_element": null}, "structure": {"cell": {"a": 4.261, "c": 2.958}, "sites": [["Ir", "2e", 0, 0.5, 0.5], ["Fe", "1a", 0, 0, 0], ["Al", "1c", 0.5, 0.5, 0]], "relaxed_in": "r²SCAN", "starting_structure": "a calculated one from the Alexandria database"}, "ground_state": {"method": "r²SCAN", "program": "our DFT code", "energy_above_hull_meV_per_atom": 0, "magnetic_order": "antiferromagnetic"}, "notes_on_the_results": {"notes": ["No value is given for the states at the Fermi level, since the states vary too steeply with energy there for an average to describe them.", "Within 1.5 eV of the Fermi level the density of states, per eV and atom and averaged over about 0.1 eV, is highest (1.90) at +0.90 eV. It stays above half of that from +0.63 to +1.08 eV. Within 1.5 eV of the Fermi level it is lowest (0.11) at −0.30 eV."]}, "run_times": {"this_property": ["Our DFT code, r²SCAN single point with density of states (8 atoms, 384 k-points, 2,816-point k-mesh for the density of states, spin-polarised): 26 s on 16 vCPUs (AMD EPYC)."]}}